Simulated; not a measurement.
{"series": "F on As in GaAs", "what_changes": "the dopant's concentration, and with it the shape of its ordered array", "about": "These values are gathered from the members' own records, and the series may have further members that aren't given here. A pair of members is compared in the methods that have both. The methods disagree on it if two put it in opposite orders, each by more than any stated margin, and it's otherwise too close to tell if one is within that margin. Signs are counted likewise. A percentage is null where the mean size is within the margin. Agreement between methods doesn't show that they're right.", "quantities": [{"quantity": "free electrons for each dopant, with holes negative", "methods_and_checks": ["Plane-wave PAW calculations in VASP 6.6.1 (our patched build) of ordered supercells with the undoped lattice, on r²SCAN's structures (with rVV10 in a layered host), with no spin–orbit coupling. Our own script unfolds their bands onto the host's."], "members": [{"member": "1.56% of the As sites (3.4×10²⁰ cm⁻³)", "note": "It lowers its site's symmetry to the point group mm2. In TASK and LAK other states lie between the host's edges, so the cell's own gap is narrower.", "r²SCAN": 0.0, "TASK": 0.0, "LAK": 0.0}, {"member": "3.12% of the As sites (6.9×10²⁰ cm⁻³)", "note": "It lowers its site's symmetry to the point group mm2. In HSE06, r²SCAN, TASK and LAK other states lie between the host's edges, so the cell's own gap is narrower.", "HSE06": 0.0, "r²SCAN": 0.0, "TASK": 0.0, "LAK": 0.0}, {"member": "6.25% of the As sites (1.4×10²¹ cm⁻³)", "note": "It lowers its site's symmetry to the point group mm2. Here the host is distorted throughout the cell, which changes its bands too. In HSE06, r²SCAN, TASK and LAK other states lie between the host's edges, so the cell's own gap is narrower.", "HSE06": 0.0, "r²SCAN": 0.0, "TASK": 0.0, "LAK": 0.0}], "agreement": {"margin": 0.15, "all methods": {"on_each_member's_sign": {"agree": 0, "disagree": 0, "too_close_to_tell": 3}, "on_each_pair's_order": {"agree": 0, "disagree": 0, "too_close_to_tell": 3}}, "TASK against r²SCAN": {"on_each_member's_sign": {"agree": 0, "disagree": 0, "too_close_to_tell": 3}, "on_each_pair's_order": {"agree": 0, "disagree": 0, "too_close_to_tell": 3}, "mean_difference": 0.0, "mean_absolute_difference_as_percent_of_the_mean_size": null, "mean_absolute_difference_in_changes_between_members_as_percent_of_their_mean_size": null}, "LAK against r²SCAN": {"on_each_member's_sign": {"agree": 0, "disagree": 0, "too_close_to_tell": 3}, "on_each_pair's_order": {"agree": 0, "disagree": 0, "too_close_to_tell": 3}, "mean_difference": 0.0, "mean_absolute_difference_as_percent_of_the_mean_size": null, "mean_absolute_difference_in_changes_between_members_as_percent_of_their_mean_size": null}, "HSE06 against r²SCAN": {"on_each_member's_sign": {"agree": 0, "disagree": 0, "too_close_to_tell": 2}, "on_each_pair's_order": {"agree": 0, "disagree": 0, "too_close_to_tell": 1}, "mean_difference": 0.0, "mean_absolute_difference_as_percent_of_the_mean_size": null, "mean_absolute_difference_in_changes_between_members_as_percent_of_their_mean_size": null}}}, {"quantity": "the gap between the cell's own filled and empty bands, at the undoped lattice, in eV", "methods_and_checks": ["Plane-wave PAW calculations in VASP 6.6.1 (our patched build) of ordered supercells with the undoped lattice, on r²SCAN's structures (with rVV10 in a layered host), with no spin–orbit coupling. Our own script unfolds their bands onto the host's. It's over the k-points that were run, and counts the dopant's own bands. It's negative where they overlap, and isn't given where the carriers are clearly free or a band is partly filled. "], "members": [{"member": "1.56% of the As sites (3.4×10²⁰ cm⁻³)", "note": "It lowers its site's symmetry to the point group mm2. In TASK and LAK other states lie between the host's edges, so the cell's own gap is narrower.", "r²SCAN": 0.996, "TASK": 1.372, "LAK": 1.256}, {"member": "3.12% of the As sites (6.9×10²⁰ cm⁻³)", "note": "It lowers its site's symmetry to the point group mm2. In HSE06, r²SCAN, TASK and LAK other states lie between the host's edges, so the cell's own gap is narrower.", "HSE06": 1.345, "r²SCAN": 1.027, "TASK": 1.379, "LAK": 1.262}, {"member": "6.25% of the As sites (1.4×10²¹ cm⁻³)", "note": "It lowers its site's symmetry to the point group mm2. Here the host is distorted throughout the cell, which changes its bands too. In HSE06, r²SCAN, TASK and LAK other states lie between the host's edges, so the cell's own gap is narrower.", "HSE06": 1.427, "r²SCAN": 0.937, "TASK": 1.297, "LAK": 1.178}], "agreement": {"margin": 0.01, "all methods": {"on_each_member's_sign": {"agree": 3, "disagree": 0}, "on_each_pair's_order": {"agree": 1, "disagree": 1, "too_close_to_tell": 1}}, "TASK against r²SCAN": {"on_each_member's_sign": {"agree": 3, "disagree": 0}, "on_each_pair's_order": {"agree": 2, "disagree": 0, "too_close_to_tell": 1}, "mean_difference": 0.363, "mean_absolute_difference_as_percent_of_the_mean_size": 36.8, "mean_absolute_difference_in_changes_between_members_as_percent_of_their_mean_size": 26.7}, "LAK against r²SCAN": {"on_each_member's_sign": {"agree": 3, "disagree": 0}, "on_each_pair's_order": {"agree": 2, "disagree": 0, "too_close_to_tell": 1}, "mean_difference": 0.245, "mean_absolute_difference_as_percent_of_the_mean_size": 24.9, "mean_absolute_difference_in_changes_between_members_as_percent_of_their_mean_size": 27.8}, "HSE06 against r²SCAN": {"on_each_member's_sign": {"agree": 2, "disagree": 0}, "on_each_pair's_order": {"agree": 0, "disagree": 1}, "mean_difference": 0.404, "mean_absolute_difference_as_percent_of_the_mean_size": 41.1, "mean_absolute_difference_in_changes_between_members_as_percent_of_their_mean_size": 191.1}}}, {"quantity": "the change in the gap between the host's band edges, at the undoped lattice, in eV", "methods_and_checks": ["Plane-wave PAW calculations in VASP 6.6.1 (our patched build) of ordered supercells with the undoped lattice, on r²SCAN's structures (with rVV10 in a layered host), with no spin–orbit coupling. Our own script unfolds their bands onto the host's. None of these functionals has the carriers' dynamical screening, which narrows a real doped crystal's gap, and only the hybrid has part of their exchange. The gap's narrowing by carriers missed our check: for Si in β-Ga₂O₃ and Zn in GaAs, HSE06 gave only about 12% of that inferred from measurements, and the meta-GGAs about 5%. For 11 isovalent dopants in tetrahedral hosts and In₂O₃, HSE06's change of gap, with the lattice free, always had the measured sign, and a median error of 0.02 eV, or 18% (15 to 34% in the meta-GGAs). It missed our check on the differences between one host's dopants. The array's shape matters. For 147 dopants in two shapes of cell, scaled to one concentration, r²SCAN's change of gap differed by a median of 0.012 eV (28% of it), and for one in ten by over 0.04 eV, or more than its own size. The edges are the host's own, at Γ and at Γ, and each is the mean of any states that the dopant splits, at one k-point of the cell. Its own states, a split-off one or another valley may lie further into the gap."], "members": [{"member": "1.56% of the As sites (3.4×10²⁰ cm⁻³)", "note": "It lowers its site's symmetry to the point group mm2. In TASK and LAK other states lie between the host's edges, so the cell's own gap is narrower.", "r²SCAN": 0.105, "TASK": 0.079, "LAK": 0.066}, {"member": "3.12% of the As sites (6.9×10²⁰ cm⁻³)", "note": "It lowers its site's symmetry to the point group mm2. In HSE06, r²SCAN, TASK and LAK other states lie between the host's edges, so the cell's own gap is narrower.", "HSE06": 0.195, "r²SCAN": 0.213, "TASK": 0.162, "LAK": 0.141}, {"member": "6.25% of the As sites (1.4×10²¹ cm⁻³)", "note": "It lowers its site's symmetry to the point group mm2. Here the host is distorted throughout the cell, which changes its bands too. In HSE06, r²SCAN, TASK and LAK other states lie between the host's edges, so the cell's own gap is narrower.", "HSE06": 0.355, "r²SCAN": 0.398, "TASK": 0.31, "LAK": 0.236}], "agreement": {"margin": 0.01, "all methods": {"on_each_member's_sign": {"agree": 3, "disagree": 0}, "on_each_pair's_order": {"agree": 3, "disagree": 0}}, "TASK against r²SCAN": {"on_each_member's_sign": {"agree": 3, "disagree": 0}, "on_each_pair's_order": {"agree": 3, "disagree": 0}, "mean_difference": -0.055, "mean_absolute_difference_as_percent_of_the_mean_size": 23.0, "mean_absolute_difference_in_changes_between_members_as_percent_of_their_mean_size": 21.2}, "LAK against r²SCAN": {"on_each_member's_sign": {"agree": 3, "disagree": 0}, "on_each_pair's_order": {"agree": 3, "disagree": 0}, "mean_difference": -0.091, "mean_absolute_difference_as_percent_of_the_mean_size": 38.1, "mean_absolute_difference_in_changes_between_members_as_percent_of_their_mean_size": 42.0}, "HSE06 against r²SCAN": {"on_each_member's_sign": {"agree": 2, "disagree": 0}, "on_each_pair's_order": {"agree": 1, "disagree": 0}, "mean_difference": -0.0305, "mean_absolute_difference_as_percent_of_the_mean_size": 10.0, "mean_absolute_difference_in_changes_between_members_as_percent_of_their_mean_size": 13.5}}}, {"quantity": "the change in the gap once the lattice is free, in eV", "methods_and_checks": ["Plane-wave PAW calculations in VASP 6.6.1 (our patched build) of ordered supercells with the undoped lattice, on r²SCAN's structures (with rVV10 in a layered host), with no spin–orbit coupling. Our own script unfolds their bands onto the host's. None of these functionals has the carriers' dynamical screening, which narrows a real doped crystal's gap, and only the hybrid has part of their exchange. The gap's narrowing by carriers missed our check: for Si in β-Ga₂O₃ and Zn in GaAs, HSE06 gave only about 12% of that inferred from measurements, and the meta-GGAs about 5%. For 11 isovalent dopants in tetrahedral hosts and In₂O₃, HSE06's change of gap, with the lattice free, always had the measured sign, and a median error of 0.02 eV, or 18% (15 to 34% in the meta-GGAs). It missed our check on the differences between one host's dopants. The array's shape matters. For 147 dopants in two shapes of cell, scaled to one concentration, r²SCAN's change of gap differed by a median of 0.012 eV (28% of it), and for one in ten by over 0.04 eV, or more than its own size. The edges are the host's own, at Γ and at Γ, and each is the mean of any states that the dopant splits, at one k-point of the cell. Its own states, a split-off one or another valley may lie further into the gap. To that is added the undoped host's change of gap, in r²SCAN, under the strain that would free the doped cell."], "members": [{"member": "1.56% of the As sites (3.4×10²⁰ cm⁻³)", "note": "It lowers its site's symmetry to the point group mm2. In TASK and LAK other states lie between the host's edges, so the cell's own gap is narrower.", "r²SCAN": 0.139, "TASK": 0.113, "LAK": 0.1}, {"member": "3.12% of the As sites (6.9×10²⁰ cm⁻³)", "note": "It lowers its site's symmetry to the point group mm2. In HSE06, r²SCAN, TASK and LAK other states lie between the host's edges, so the cell's own gap is narrower.", "HSE06": 0.262, "r²SCAN": 0.28, "TASK": 0.228, "LAK": 0.208}, {"member": "6.25% of the As sites (1.4×10²¹ cm⁻³)", "note": "It lowers its site's symmetry to the point group mm2. Here the host is distorted throughout the cell, which changes its bands too. In HSE06, r²SCAN, TASK and LAK other states lie between the host's edges, so the cell's own gap is narrower.", "HSE06": 0.494, "r²SCAN": 0.537, "TASK": 0.449, "LAK": 0.375}], "agreement": {"margin": 0.01, "all methods": {"on_each_member's_sign": {"agree": 3, "disagree": 0}, "on_each_pair's_order": {"agree": 3, "disagree": 0}}, "TASK against r²SCAN": {"on_each_member's_sign": {"agree": 3, "disagree": 0}, "on_each_pair's_order": {"agree": 3, "disagree": 0}, "mean_difference": -0.0553, "mean_absolute_difference_as_percent_of_the_mean_size": 17.4, "mean_absolute_difference_in_changes_between_members_as_percent_of_their_mean_size": 15.6}, "LAK against r²SCAN": {"on_each_member's_sign": {"agree": 3, "disagree": 0}, "on_each_pair's_order": {"agree": 3, "disagree": 0}, "mean_difference": -0.091, "mean_absolute_difference_as_percent_of_the_mean_size": 28.6, "mean_absolute_difference_in_changes_between_members_as_percent_of_their_mean_size": 30.9}, "HSE06 against r²SCAN": {"on_each_member's_sign": {"agree": 2, "disagree": 0}, "on_each_pair's_order": {"agree": 1, "disagree": 0}, "mean_difference": -0.0305, "mean_absolute_difference_as_percent_of_the_mean_size": 7.5, "mean_absolute_difference_in_changes_between_members_as_percent_of_their_mean_size": 9.7}}}, {"quantity": "the lattice's mean linear strain over the dopants' density, in Å³", "methods_and_checks": ["r²SCAN in VASP 6.6.1 (our patched build): the stress of an ordered supercell, relaxed at the undoped lattice, over the host's stiffness. Against measured lattices, for 17 dopants in Si, Ge, diamond, GaAs, GaSb and two oxides, the median error in the strain over the dopants' density was 0.25 Å³, or 9%, with every sign right, which passed our check. In those oxides, Nb's in SrTiO₃ was 1% too large, and Sn's in In₂O₃ 37% too small. It has no layered host."], "members": [{"member": "1.56% of the As sites (3.4×10²⁰ cm⁻³)", "note": "It lowers its site's symmetry to the point group mm2. In TASK and LAK other states lie between the host's edges, so the cell's own gap is narrower.", "r²SCAN": -4.09}, {"member": "3.12% of the As sites (6.9×10²⁰ cm⁻³)", "note": "It lowers its site's symmetry to the point group mm2. In HSE06, r²SCAN, TASK and LAK other states lie between the host's edges, so the cell's own gap is narrower.", "r²SCAN": -4.03}, {"member": "6.25% of the As sites (1.4×10²¹ cm⁻³)", "note": "It lowers its site's symmetry to the point group mm2. Here the host is distorted throughout the cell, which changes its bands too. In HSE06, r²SCAN, TASK and LAK other states lie between the host's edges, so the cell's own gap is narrower.", "r²SCAN": -4.21}]}]}